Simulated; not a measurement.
{"formula": "TaCoAl", "space_group": "P-62m", "property": "magnetic ordering temperature, exchange couplings and magnons", "method": {"name": "r²SCAN linear response, with a classical Monte Carlo", "program": "The DFT code and UppASD 6.0.2"}, "notes": ["The spins are turned slightly, with all the electrons free to relax, and the energy is mapped on E = −Σ J e·e over pairs of unit vectors, so a positive J favours parallel spins.", "The Curie–Weiss temperature is much rougher than an ordering temperature, and can have the wrong sign where couplings compete.", "A coupling's neighbours are the number of such pairs that an atom of its first site has, on average.", "An element's sites are numbered as they come in the structure.", "The values leave out spin–orbit coupling.", "The remaining notes are on the crystal's structure and ground state.", "r²SCAN puts the magnetic metals Cr, Fe and Co too low in energy beside many of their compounds, so one that has been made can seem unstable, most of all where that element is among its competing phases.", "r²SCAN can give a metal moments that are too large, or that the real one lacks, and can choose the wrong order."], "caution": "Some of these results are doubtful; see the notes after them.", "structure": {"cell": {"a": 6.939, "c": 3.054}, "sites": [["Ta", "3f", 0.3908, 0, 0], ["Co", "1a", 0, 0, 0], ["Co", "2d", "1/3", "2/3", 0.5], ["Al", "3g", 0.7321, 0, 0.5]], "relaxed_in": "r²SCAN", "starting_structure": "a calculated one from the Alexandria database"}, "values": {"curie_temperature_K": 318, "mean_field_temperature_K": 435, "curie_weiss_temperature_K": 352, "model_keeps_the_order": true, "magnon_bandwidth_meV": 519, "spin_wave_stiffness_meV_Å2": 474, "exchange_stiffness_pJ_per_m": 4.5, "mean_spins_with_what_they_induce_μB": {"Co1": 0.81, "Co2": 1.09}, "chief_couplings": [{"pair": "Co1–Co1", "distance_Å": 3.05, "neighbours": 2, "J_meV": 32.8}, {"pair": "Co2–Co2", "distance_Å": 3.05, "neighbours": 2, "J_meV": 18.8}, {"pair": "Co2–Co2", "distance_Å": 4.01, "neighbours": 3, "J_meV": 3.5}, {"pair": "Co2–Co2", "distance_Å": 5.04, "neighbours": 6, "J_meV": 3.1}, {"pair": "Co2–Co2", "distance_Å": 6.11, "neighbours": 2, "J_meV": -4.2}, {"pair": "Co1–Co2", "distance_Å": 4.29, "neighbours": 12, "J_meV": 4.2}, {"pair": "Co1–Co2", "distance_Å": 6.09, "neighbours": 12, "J_meV": 0.7}]}, "ground_state": {"method": "r²SCAN", "program": "dft", "energy_above_hull_meV_per_atom": 109, "magnetic_order": "ferromagnetic"}, "notes_on_the_results": {"notes": ["In this calculation it is a metal.", "All of one atom's couplings add up to: Co1 +145, Co2 +78.0 meV. The model fades them out between 12 and 24 Å, and each sum is of the faded ones, though the chief couplings are given whole.", "In the model this order is stable against every small turn, so no spiral, canting or other order lies lower.", "Moments this small change their size as they turn, which the model leaves out, so the temperatures may be wrong by a factor of two or more.", "The magnons are from linear spin-wave theory without anisotropy. The higher magnons would be broadened by the electrons' spin flips. The model holds these small moments at a fixed size, so its magnons may be far off.", "The response is on a k-mesh of 784 points, with a smearing of 0.1 eV.", "A metal's distant couplings converge slowly. In our test on 142 metals of up to 16 atoms, by the force theorem, a k-mesh 1.5 times as fine, with the couplings faded out by 36 Å, changed the mean-field temperature by a median 1%. It changed those stiffnesses and magnon speeds that we would give as values by a median 3%, and one in ten by over 14%, and it reversed the order's stability against small turns in 9 of the metals."]}, "run_times": {"this_property": ["r²SCAN single point (9 atoms, 144 k-points, spin-polarised, light settings): 7 s on 4 vCPUs (AMD EPYC).", "r²SCAN single point with exchange couplings (9 atoms, 784 k-points, spin-polarised): 6.8 min on 8 vCPUs (Intel Xeon).", "UppASD, classical Heisenberg Monte Carlo temperature scan with the model's ground state and spin waves (3 spins and 2,007 couplings per cell, supercells of some thousands of spins): 6.6 min on 2 vCPUs (AMD EPYC).", "Together these used 68 vCPU-minutes."]}}